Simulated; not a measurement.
{"formula": "PrCuS2", "space_group": "P2_1/c", "property": "band gap under pressure", "method": {"name": "r²SCAN, from cells of slightly less and more volume with the shape and atoms relaxed, at 0 K", "program": "our DFT code", "known_error": "In our tests of r²SCAN on nine mostly stiff crystals without moments, the gap's dE/d ln V was on average 1.0 eV from the measured one and its dE/dP 7 meV per GPa, though a soft crystal's error per GPa can be many times that; none of those tests used our PAW files with 4f in the core."}, "notes": ["With 4f held in the core, the band edges are those of the other electrons, and the real crystal may have a 4f level between them.", "The remaining notes are on the crystal's structure and ground state.", "Pr is calculated as trivalent, with its 4f electrons held in the core, so their moment and levels are left out. Its PAW file is pslibrary's, regenerated with an added f projector that was set by agreement with VASP.", "r²SCAN puts Cu's and Ag's filled d levels too high, so such a compound's gap is typically 0.6 to 1.1 eV too narrow, and can close."], "caution": "Some of these results are doubtful; see the notes after them.", "structure": {"cell": {"a": 6.564, "b": 7.242, "c": 6.899, "beta": 97.8}, "sites": [["Pr", "4e", 0.1906, 0.052, 0.3013], ["Cu", "4e", 0.4243, 0.66, 0.4468], ["S", "4e", 0.0886, 0.7253, 0.4983], ["S", "4e", 0.4136, 0.1157, 0.725]], "relaxed_in": "r²SCAN", "starting_structure": "a measured one from the Crystallography Open Database"}, "values": {"gap_slope_with_pressure_meV_per_GPa": 5.7, "gap_slope_with_log_volume_eV": -0.44, "least_direct_gap_slope_with_log_volume_eV": -0.44, "hydrostatic_bulk_modulus_GPa": 77.4}, "ground_state": {"method": "r²SCAN", "program": "our DFT code", "energy_above_hull_meV_per_atom": 0, "band_gap_eV": 1.36, "magnetic_order_without_4f_moments": "none"}, "notes_on_the_results": {"notes": ["With 2% less and more volume (steps of 0.02 in ln V), and the shape and atoms relaxed, the pressure changes by +1.62 and −1.47 GPa, which is a bulk modulus of 77.4 GPa. Each 1% of volume changes a by 0.43%, b by 0.23% and c by 0.34%, and the angles too.", "The r²SCAN gap changes by +6 meV when squeezed and by −12 meV when stretched, so dE/d ln V is −0.44 eV and dE/dP is 5.7 meV per GPa. The two sides differ, so that slope is rough.", "The gap stays direct, so the least direct gap has nearly the same slope.", "A slope of under 1 eV in the volume is within the method's error, so even its sign is unsure."]}, "run_times": {"this_property": ["Our DFT code, r²SCAN relaxation in a fixed cell, 9 runs (16 atoms, 126 k-points): from 16 s (2 steps) to 32 s (4 steps) on 16 vCPUs (AMD EPYC), summing to 3.8 min.", "Our DFT code, r²SCAN single point with band energies, 3 runs (16 atoms, 36 k-points): from 9 s to 12 s (both of those: bands at 49 k-points) on 16 vCPUs (AMD EPYC), summing to 31 s.", "Together these used 70 vCPU-minutes."]}}